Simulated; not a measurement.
{"material": "amorphous Ta₀.₈Y₀.₂O₁.₄N₀.₆ on GaN", "family": "amorphous insulators on GaN and silicon carbide", "design": {"channel": "GaN", "host": "Ta", "guest": "Y", "share": 0.2, "nitrogen": 0.3}, "what": "one periodic stack of amorphous Ta₀.₈Y₀.₂O₁.₄N₀.₆ and GaN(0001), with two interfaces", "formula": "Ga120Ta28Y7H18N143O55", "method": "Quenched from the melt with the learned potential PET-MAD, and partly relaxed in r²SCAN with the channel's inner planes held. The barriers use this stack's line-up, HSE06 edges for the channel, and dielectric-dependent PBE0 edges for the vibrating glass. The channel is two mirrored halves, whose backs are capped with hydrogen and face each other across a gap.", "check_against_measurements": {"summary": "Barriers for holes were compared with 18 photoemission values from three groups, mostly of simple oxides on GaN. A change of insulator within one group's values was 0.63 eV off, against 1.03 eV for predicting no change, but among the metal oxides alone it was hardly better than predicting no change. Barriers for electrons failed the same check (1.6 eV off, no better than no change), and oxynitrides, the interface's own dipole and the other properties are unchecked.", "properties": {"barrier for holes": {"bar": "missed, with an error in a change of 0.63 eV, where 0.5 was allowed and predicting no change gives 1.03", "least_change_taken_as_resolved": "0.65 eV"}}, "failed": {"barrier for electrons": "an error in a change of 1.63 eV, against a bar of 0.50 and 1.60 for predicting no change"}}, "known_limit": "Against 12 measured cases on GaN and SiC, ten of this method's conduction edges were within about 0.8 eV, as often high as low. MgO's was about 3 eV too low, and that of an oxide of Al and Ti 1.5 eV too high. So a change in the barrier for electrons between insulators was no better than predicting none.", "caveats": ["By our own rule, a cell is partly crystallised if its cations' strongest Bragg peak is over half a perfect crystal's. Glassy ones have 0.15 to 0.4 of it, and some lie between.", "The hybrid's gaps of these glasses can miss those of real films by about 2 eV either way. Silica's is 9.9 eV against a measured 8.9 (Afanas'ev and Stesmans, 2000), and MgO's barriers on GaN are 2.3 eV for holes and 0.1 for electrons, against a measured 1.2 and 2.8 (Supardan and colleagues, 2019)."], "against_photoemission": "This very pair wasn't compared. In the check's Ta₂O₅ on GaN, the insulator's conduction edge over the channel's valence edge is 0.78 eV above one group's measured value, and the barrier for holes is 0.44 eV above one group's measured value. Nitrogen moves the valence edge, and this design may miss by another amount.", "quench_ps": 13.8, "partly_crystallised": false, "strongest_bragg_peak_of_the_cations": 0.25, "barriers_ev": {"electrons": 0.415, "holes": 0.42}, "r2scan_gap_at_one_k_point_ev": 2.18, "largest_force_left_ev_angstrom": 0.053, "structure_from_learned_potential": {"lattice_angstrom": [[9.567, 5.524, 0.0], [-9.567, 5.524, 0.0], [0.0, 0.0, 47.519]], "sites_fractional": [["Ga", 0.0012, 0.5062, 0.5878], ["Ga", 0.1674, 0.8428, 0.5895], ["Ga", 0.997, 0.0048, 0.59], ["Ga", 0.165, 0.3392, 0.5889], ["Ga", 0.3323, 0.672, 0.5902], ["Ga", 0.3358, 0.1751, 0.5908], ["Ga", 0.4989, 0.5067, 0.5947], ["Ga", 0.6676, 0.8417, 0.5889], ["Ga", 0.4977, 0.0003, 0.5909], ["Ga", 0.6699, 0.3415, 0.5907], ["Ga", 0.8298, 0.6715, 0.5921], ["Ga", 0.8325, 0.1738, 0.5886], ["N", 0.1679, 0.6762, 0.5765], ["N", 0.3347, 0.0082, 0.5771], ["N", 0.1669, 0.1707, 0.5773], ["N", 0.3348, 0.5059, 0.5774], ["N", 0.499, 0.8373, 0.5763], ["N", 0.4998, 0.342, 0.5781], ["N", 0.6625, 0.6692, 0.5774], ["N", 0.8352, 0.0074, 0.5759], ["N", 0.6627, 0.1689, 0.5768], ["N", 0.8344, 0.5082, 0.5766], ["N", 0.9974, 0.8378, 0.5772], ["N", 0.0001, 0.339, 0.5751], ["Ga", 0.1673, 0.6681, 0.5355], ["Ga", 0.334, 0.0013, 0.5359], ["Ga", 0.1669, 0.1668, 0.5359], ["Ga", 0.3351, 0.5012, 0.5363], ["Ga", 0.4999, 0.8339, 0.5356], ["Ga", 0.5001, 0.3352, 0.5367], ["Ga", 0.6655, 0.6657, 0.5365], ["Ga", 0.8338, 0.0008, 0.5352], ["Ga", 0.6656, 0.1667, 0.5359], ["Ga", 0.833, 0.5012, 0.5358], ["Ga", 0.9989, 0.8332, 0.536], ["Ga", 0.0001, 0.3337, 0.5349], ["N", 0.0, 0.5, 0.5223], ["N", 0.1667, 0.8333, 0.5223], ["N", 0.0, 0.0, 0.5223], ["N", 0.1667, 0.3333, 0.5223], ["N", 0.3333, 0.6667, 0.5223], ["N", 0.3333, 0.1667, 0.5223], ["N", 0.5, 0.5, 0.5223], ["N", 0.6667, 0.8333, 0.5223], ["N", 0.5, 0.0, 0.5223], ["N", 0.6667, 0.3333, 0.5223], ["N", 0.8333, 0.6667, 0.5223], ["N", 0.8333, 0.1667, 0.5223], ["Ga", 0.0, 0.5, 0.4811], ["Ga", 0.1667, 0.8333, 0.4811], ["Ga", 0.0, 0.0, 0.4811], ["Ga", 0.1667, 0.3333, 0.4811], ["Ga", 0.3333, 0.6667, 0.4811], ["Ga", 0.3333, 0.1667, 0.4811], ["Ga", 0.5, 0.5, 0.4811], ["Ga", 0.6667, 0.8333, 0.4811], ["Ga", 0.5, 0.0, 0.4811], ["Ga", 0.6667, 0.3333, 0.4811], ["Ga", 0.8333, 0.6667, 0.4811], ["Ga", 0.8333, 0.1667, 0.4811], ["N", 0.1667, 0.6667, 0.4677], ["N", 0.3333, 1.0, 0.4677], ["N", 0.1667, 0.1667, 0.4677], ["N", 0.3333, 0.5, 0.4677], ["N", 0.5, 0.8333, 0.4677], ["N", 0.5, 0.3333, 0.4677], ["N", 0.6667, 0.6667, 0.4677], ["N", 0.8333, 1.0, 0.4677], ["N", 0.6667, 0.1667, 0.4677], ["N", 0.8333, 0.5, 0.4677], ["N", 0.0, 0.8333, 0.4677], ["N", 1.0, 0.3333, 0.4677], ["Ga", 0.1667, 0.6667, 0.4265], ["Ga", 0.3333, 1.0, 0.4265], ["Ga", 0.1667, 0.1667, 0.4265], ["Ga", 0.3333, 0.5, 0.4265], ["Ga", 0.5, 0.8333, 0.4265], ["Ga", 0.5, 0.3333, 0.4265], ["Ga", 0.6667, 0.6667, 0.4265], ["Ga", 0.8333, 1.0, 0.4265], ["Ga", 0.6667, 0.1667, 0.4265], ["Ga", 0.8333, 0.5, 0.4265], ["Ga", 0.0, 0.8333, 0.4265], ["Ga", 1.0, 0.3333, 0.4265], ["N", 0.0, 0.5, 0.413], ["N", 0.1667, 0.8333, 0.413], ["N", 0.0, 0.0, 0.413], ["N", 0.1667, 0.3333, 0.413], ["N", 0.3333, 0.6667, 0.413], ["N", 0.3333, 0.1667, 0.413], ["N", 0.5, 0.5, 0.413], ["N", 0.6667, 0.8333, 0.413], ["N", 0.5, 0.0, 0.413], ["N", 0.6667, 0.3333, 0.413], ["N", 0.8333, 0.6667, 0.413], ["N", 0.8333, 0.1667, 0.413], ["Ga", 0.0, 0.5, 0.3718], ["Ga", 0.1667, 0.8333, 0.3718], ["Ga", 0.0, 0.0, 0.3718], ["Ga", 0.1667, 0.3333, 0.3718], ["Ga", 0.3333, 0.6667, 0.3718], ["Ga", 0.3333, 0.1667, 0.3718], ["Ga", 0.5, 0.5, 0.3718], ["Ga", 0.6667, 0.8333, 0.3718], ["Ga", 0.5, 0.0, 0.3718], ["Ga", 0.6667, 0.3333, 0.3718], ["Ga", 0.8333, 0.6667, 0.3718], ["Ga", 0.8333, 0.1667, 0.3718], ["N", 0.1667, 0.6667, 0.3584], ["N", 0.3333, 1.0, 0.3584], ["N", 0.1667, 0.1667, 0.3584], ["N", 0.3333, 0.5, 0.3584], ["N", 0.5, 0.8333, 0.3584], ["N", 0.5, 0.3333, 0.3584], ["N", 0.6667, 0.6667, 0.3584], ["N", 0.8333, 1.0, 0.3584], ["N", 0.6667, 0.1667, 0.3584], ["N", 0.8333, 0.5, 0.3584], ["N", 0.0, 0.8333, 0.3584], ["N", 1.0, 0.3333, 0.3584], ["H", 0.3333, 1.0, 0.3369], ["H", 0.1667, 0.1667, 0.3369], ["H", 0.3333, 0.5, 0.3369], ["H", 0.5, 0.8333, 0.3369], ["H", 0.6667, 0.6667, 0.3369], ["H", 0.6667, 0.1667, 0.3369], ["H", 0.8333, 0.5, 0.3369], ["H", 0.0, 0.8333, 0.3369], ["H", 1.0, 0.3333, 0.3369], ["Ga", 0.0003, 0.4983, 0.0004], ["Ga", 0.1676, 0.8302, 0.9994], ["Ga", 0.001, 0.9966, 0.0012], ["Ga", 0.1662, 0.329, 0.0002], ["Ga", 0.3357, 0.6655, 0.9996], ["Ga", 0.3337, 0.1637, 0.0009], ["Ga", 0.5038, 0.4983, 0.0001], ["Ga", 0.6719, 0.8331, 0.9996], ["Ga", 0.4982, 0.9959, 0.9998], ["Ga", 0.666, 0.3312, 0.0012], ["Ga", 0.8346, 0.6661, 0.9996], ["Ga", 0.8353, 0.1684, 0.0017], ["N", 0.1686, 0.6641, 0.0132], ["N", 0.3328, 0.9951, 0.0141], ["N", 0.1676, 0.1651, 0.014], ["N", 0.335, 0.4981, 0.012], ["N", 0.5038, 0.8319, 0.0126], ["N", 0.4997, 0.3309, 0.0141], ["N", 0.6685, 0.6664, 0.0137], ["N", 0.8354, 0.0012, 0.0136], ["N", 0.6637, 0.1627, 0.0137], ["N", 0.8327, 0.4978, 0.0136], ["N", 0.0013, 0.8284, 0.0143], ["N", 0.0041, 0.335, 0.0141], ["Ga", 0.167, 0.6667, 0.0544], ["Ga", 0.3331, 0.999, 0.0547], ["Ga", 0.1669, 0.1665, 0.0548], ["Ga", 0.3337, 0.4999, 0.0541], ["Ga", 0.5009, 0.8334, 0.0542], ["Ga", 0.4999, 0.333, 0.0549], ["Ga", 0.6673, 0.6669, 0.0545], ["Ga", 0.8336, 0.0, 0.0547], ["Ga", 0.6657, 0.1659, 0.0548], ["Ga", 0.8334, 0.5002, 0.0546], ["Ga", 0.0004, 0.8323, 0.0548], ["Ga", 0.0011, 0.3342, 0.0549], ["N", 0.0, 0.5, 0.0681], ["N", 0.1667, 0.8333, 0.0681], ["N", 0.0, 0.0, 0.0681], ["N", 0.1667, 0.3333, 0.0681], ["N", 0.3333, 0.6667, 0.0681], ["N", 0.3333, 0.1667, 0.0681], ["N", 0.5, 0.5, 0.0681], ["N", 0.6667, 0.8333, 0.0681], ["N", 0.5, 0.0, 0.0681], ["N", 0.6667, 0.3333, 0.0681], ["N", 0.8333, 0.6667, 0.0681], ["N", 0.8333, 0.1667, 0.0681], ["Ga", 0.0, 0.5, 0.1093], ["Ga", 0.1667, 0.8333, 0.1093], ["Ga", 0.0, 0.0, 0.1093], ["Ga", 0.1667, 0.3333, 0.1093], ["Ga", 0.3333, 0.6667, 0.1093], ["Ga", 0.3333, 0.1667, 0.1093], ["Ga", 0.5, 0.5, 0.1093], ["Ga", 0.6667, 0.8333, 0.1093], ["Ga", 0.5, 0.0, 0.1093], ["Ga", 0.6667, 0.3333, 0.1093], ["Ga", 0.8333, 0.6667, 0.1093], ["Ga", 0.8333, 0.1667, 0.1093], ["N", 0.1667, 0.6667, 0.1228], ["N", 0.3333, 1.0, 0.1228], ["N", 0.1667, 0.1667, 0.1228], ["N", 0.3333, 0.5, 0.1228], ["N", 0.5, 0.8333, 0.1228], ["N", 0.5, 0.3333, 0.1228], ["N", 0.6667, 0.6667, 0.1228], ["N", 0.8333, 1.0, 0.1228], ["N", 0.6667, 0.1667, 0.1228], ["N", 0.8333, 0.5, 0.1228], ["N", 0.0, 0.8333, 0.1228], ["N", 1.0, 0.3333, 0.1228], ["Ga", 0.1667, 0.6667, 0.164], ["Ga", 0.3333, 1.0, 0.164], ["Ga", 0.1667, 0.1667, 0.164], ["Ga", 0.3333, 0.5, 0.164], ["Ga", 0.5, 0.8333, 0.164], ["Ga", 0.5, 0.3333, 0.164], ["Ga", 0.6667, 0.6667, 0.164], ["Ga", 0.8333, 1.0, 0.164], ["Ga", 0.6667, 0.1667, 0.164], ["Ga", 0.8333, 0.5, 0.164], ["Ga", 0.0, 0.8333, 0.164], ["Ga", 1.0, 0.3333, 0.164], ["N", 0.0, 0.5, 0.1774], ["N", 0.1667, 0.8333, 0.1774], ["N", 0.0, 0.0, 0.1774], ["N", 0.1667, 0.3333, 0.1774], ["N", 0.3333, 0.6667, 0.1774], ["N", 0.3333, 0.1667, 0.1774], ["N", 0.5, 0.5, 0.1774], ["N", 0.6667, 0.8333, 0.1774], ["N", 0.5, 0.0, 0.1774], ["N", 0.6667, 0.3333, 0.1774], ["N", 0.8333, 0.6667, 0.1774], ["N", 0.8333, 0.1667, 0.1774], ["Ga", 0.0, 0.5, 0.2186], ["Ga", 0.1667, 0.8333, 0.2186], ["Ga", 0.0, 0.0, 0.2186], ["Ga", 0.1667, 0.3333, 0.2186], ["Ga", 0.3333, 0.6667, 0.2186], ["Ga", 0.3333, 0.1667, 0.2186], ["Ga", 0.5, 0.5, 0.2186], ["Ga", 0.6667, 0.8333, 0.2186], ["Ga", 0.5, 0.0, 0.2186], ["Ga", 0.6667, 0.3333, 0.2186], ["Ga", 0.8333, 0.6667, 0.2186], ["Ga", 0.8333, 0.1667, 0.2186], ["N", 0.1667, 0.6667, 0.2321], ["N", 0.3333, 1.0, 0.2321], ["N", 0.1667, 0.1667, 0.2321], ["N", 0.3333, 0.5, 0.2321], ["N", 0.5, 0.8333, 0.2321], ["N", 0.5, 0.3333, 0.2321], ["N", 0.6667, 0.6667, 0.2321], ["N", 0.8333, 1.0, 0.2321], ["N", 0.6667, 0.1667, 0.2321], ["N", 0.8333, 0.5, 0.2321], ["N", 0.0, 0.8333, 0.2321], ["N", 1.0, 0.3333, 0.2321], ["H", 0.3333, 1.0, 0.2536], ["H", 0.1667, 0.1667, 0.2536], ["H", 0.3333, 0.5, 0.2536], ["H", 0.5, 0.8333, 0.2536], ["H", 0.6667, 0.6667, 0.2536], ["H", 0.6667, 0.1667, 0.2536], ["H", 0.8333, 0.5, 0.2536], ["H", 0.0, 0.8333, 0.2536], ["H", 1.0, 0.3333, 0.2536], ["N", 0.7744, 0.8508, 0.6803], ["Y", 0.658, 0.4571, 0.7955], ["N", 0.8512, 0.1884, 0.6282], ["Ta", 0.9184, 0.8344, 0.7109], ["O", 0.7104, 0.1098, 0.8649], ["Ta", 0.3067, 0.3657, 0.6526], ["O", 0.6643, 0.1761, 0.9192], ["O", 0.3302, 0.696, 0.6282], ["N", 0.8346, 0.4932, 0.9169], ["O", 0.1045, 0.6345, 0.8062], ["O", 0.8461, 0.632, 0.6915], ["O", 0.2297, 0.4089, 0.6834], ["Y", 0.2246, 0.8513, 0.7144], ["O", 0.8606, 0.6381, 0.7889], ["O", 0.0063, 0.0139, 0.6306], ["O", 0.4532, 0.6877, 0.7389], ["Ta", 0.1137, 0.4798, 0.8146], ["Ta", 0.3847, 0.8185, 0.6584], ["O", 0.9784, 0.3318, 0.9143], ["O", 0.7034, 0.0977, 0.807], ["N", 0.1751, 0.8192, 0.9583], ["O", 0.3934, 0.9896, 0.6843], ["N", 0.3389, 0.1375, 0.9619], ["O", 0.0065, 0.0336, 0.7181], ["O", 0.163, 0.8692, 0.6289], ["O", 0.6787, 0.9647, 0.7267], ["O", 0.7148, 0.3469, 0.8285], ["O", 0.1862, 0.7023, 0.7535], ["Ta", 0.6254, 0.9213, 0.8812], ["O", 0.1802, 0.1335, 0.9144], ["O", 0.6711, 0.3405, 0.6282], ["N", 0.9892, 0.3749, 0.846], ["O", 0.9798, 0.2674, 0.7307], ["O", 0.3472, 0.6918, 0.9604], ["O", 0.2059, 0.3572, 0.8965], ["Ta", 0.7929, 0.2386, 0.8347], ["N", 0.5675, 0.7939, 0.8519], ["O", 0.9173, 0.0644, 0.9276], ["O", 0.2413, 0.3086, 0.7348], ["Y", 0.5375, 0.1813, 0.6531], ["N", 0.0278, 0.8131, 0.7408], ["Ta", 0.8345, 0.8549, 0.9341], ["Y", 0.9991, 0.662, 0.6546], ["O", 0.4545, 0.8391, 0.7922], ["N", 0.489, 0.5176, 0.6376], ["O", 0.289, 0.1321, 0.8491], ["O", 0.4722, 0.4932, 0.8713], ["Y", 0.3484, 0.2753, 0.8846], ["O", 0.5454, 0.5512, 0.8142], ["Ta", 0.2736, 0.0893, 0.8112], ["Y", 0.1262, 0.4891, 0.8839], ["Ta", 0.8756, 0.312, 0.7551], ["O", 0.2695, 0.5505, 0.8434], ["O", 0.9834, 0.5056, 0.9613], ["Y", 0.5795, 0.0834, 0.7141], ["O", 0.1551, 0.3128, 0.961], ["O", 0.1375, 0.9014, 0.798], ["O", 0.7547, 0.8925, 0.8984], ["Ta", 0.1648, 0.9886, 0.9418], ["O", 0.3454, 0.0039, 0.916], ["N", 0.2405, 0.2234, 0.7944], ["N", 0.4925, 0.7639, 0.6802], ["N", 0.8376, 0.6623, 0.9593], ["Ta", 0.3447, 0.6974, 0.7671], ["N", 0.9313, 0.4351, 0.6783], ["O", 0.6626, 0.0684, 0.672], ["N", 0.8183, 0.684, 0.6318], ["O", 0.5366, 0.4969, 0.9622], ["O", 0.2187, 0.1791, 0.6768], ["Ta", 0.4686, 0.6023, 0.8432], ["O", 0.2077, 0.723, 0.6776], ["Ta", 0.617, 0.794, 0.7119], ["O", 0.0151, 0.505, 0.6265], ["O", 0.8428, 0.2152, 0.9647], ["Ta", 0.1472, 0.0103, 0.6511], ["Ta", 0.4865, 0.149, 0.9377], ["O", 0.4823, 0.9877, 0.9599], ["Ta", 0.0812, 0.2322, 0.9269], ["N", 0.4541, 0.131, 0.7988], ["Ta", 0.824, 0.3205, 0.9364], ["Ta", 0.9942, 0.3412, 0.6492], ["Ta", 0.3289, 0.8087, 0.9358], ["Ta", 0.7903, 0.0291, 0.6561], ["O", 0.6965, 0.6642, 0.9158], ["N", 0.0138, 0.9698, 0.9627], ["N", 0.9583, 0.1801, 0.6757], ["Ta", 0.6773, 0.7094, 0.6482], ["O", 0.0041, 0.8282, 0.9174], ["O", 0.4708, 0.8506, 0.9062], ["N", 0.1649, 0.3499, 0.6289], ["O", 0.63, 0.2939, 0.6961], ["O", 0.5057, 0.4173, 0.7635], ["O", 0.7365, 0.7339, 0.7299], ["Ta", 0.5414, 0.0448, 0.7811], ["Ta", 0.982, 0.6524, 0.9365], ["O", 0.6625, 0.3256, 0.9611], ["O", 0.4202, 0.9562, 0.7463], ["Ta", 0.3243, 0.3744, 0.7693], ["O", 0.4726, 0.9832, 0.6299], ["N", 0.8808, 0.4724, 0.741], ["Ta", 0.6631, 0.5076, 0.935], ["N", 0.2704, 0.5143, 0.7849], ["N", 0.0706, 0.8821, 0.6814], ["N", 0.6797, 0.189, 0.7561], ["O", 0.1689, 0.6715, 0.913], ["O", 0.9505, 0.342, 0.7923], ["Ta", 0.0398, 0.7363, 0.7759], ["O", 0.517, 0.3209, 0.916], ["Ta", 0.0922, 0.2206, 0.7056], ["O", 0.3307, 0.1804, 0.6321], ["O", 0.7094, 0.8415, 0.9612], ["N", 0.6877, 0.8647, 0.6283], ["Ta", 0.8108, 0.4528, 0.7028]]}, "structure_after_r2scan": {"lattice_angstrom": [[9.567, 5.524, 0.0], [-9.567, 5.524, 0.0], [0.0, 0.0, 47.519]], "sites_fractional": [["Ga", 0.0018, 0.4987, 0.5892], ["Ga", 0.1668, 0.8358, 0.5908], ["Ga", 0.0018, 0.0006, 0.591], ["Ga", 0.1645, 0.3338, 0.5875], ["Ga", 0.3335, 0.6685, 0.5902], ["Ga", 0.3338, 0.1717, 0.5911], ["Ga", 0.4953, 0.5002, 0.5941], ["Ga", 0.668, 0.8389, 0.5889], ["Ga", 0.4967, 0.9977, 0.5907], ["Ga", 0.6701, 0.3377, 0.5908], ["Ga", 0.8303, 0.6667, 0.5916], ["Ga", 0.8343, 0.1699, 0.5889], ["N", 0.1672, 0.67, 0.5771], ["N", 0.332, 0.004, 0.5776], ["N", 0.1673, 0.1662, 0.5766], ["N", 0.3343, 0.5027, 0.5771], ["N", 0.499, 0.835, 0.5763], ["N", 0.4998, 0.3377, 0.5781], ["N", 0.6616, 0.6651, 0.5776], ["N", 0.8384, 0.0035, 0.5764], ["N", 0.6636, 0.1655, 0.577], ["N", 0.8364, 0.5035, 0.577], ["N", 0.9991, 0.833, 0.5775], ["N", 0.9996, 0.3346, 0.5749], ["Ga", 0.1668, 0.6673, 0.5359], ["Ga", 0.3332, 0.0008, 0.5362], ["Ga", 0.1667, 0.1658, 0.5357], ["Ga", 0.335, 0.5012, 0.536], ["Ga", 0.4999, 0.8338, 0.5356], ["Ga", 0.4999, 0.3346, 0.5367], ["Ga", 0.6653, 0.6653, 0.5365], ["Ga", 0.8347, 0.0006, 0.5356], ["Ga", 0.6658, 0.1664, 0.5361], ["Ga", 0.8337, 0.5008, 0.5361], ["Ga", 0.9996, 0.833, 0.5363], ["Ga", 0.9997, 0.3335, 0.5347], ["N", 0.0, 0.5, 0.5223], ["N", 0.1667, 0.8333, 0.5223], ["N", 0.0, 0.0, 0.5223], ["N", 0.1667, 0.3333, 0.5223], ["N", 0.3333, 0.6667, 0.5223], ["N", 0.3333, 0.1667, 0.5223], ["N", 0.5, 0.5, 0.5223], ["N", 0.6667, 0.8333, 0.5223], ["N", 0.5, 0.0, 0.5223], ["N", 0.6667, 0.3333, 0.5223], ["N", 0.8333, 0.6667, 0.5223], ["N", 0.8333, 0.1667, 0.5223], ["Ga", 0.0, 0.5, 0.4811], ["Ga", 0.1667, 0.8333, 0.4811], ["Ga", 0.0, 0.0, 0.4811], ["Ga", 0.1667, 0.3333, 0.4811], ["Ga", 0.3333, 0.6667, 0.4811], ["Ga", 0.3333, 0.1667, 0.4811], ["Ga", 0.5, 0.5, 0.4811], ["Ga", 0.6667, 0.8333, 0.4811], ["Ga", 0.5, 0.0, 0.4811], ["Ga", 0.6667, 0.3333, 0.4811], ["Ga", 0.8333, 0.6667, 0.4811], ["Ga", 0.8333, 0.1667, 0.4811], ["N", 0.1667, 0.6667, 0.4677], ["N", 0.3333, 1.0, 0.4677], ["N", 0.1667, 0.1667, 0.4677], ["N", 0.3333, 0.5, 0.4677], ["N", 0.5, 0.8333, 0.4677], ["N", 0.5, 0.3333, 0.4677], ["N", 0.6667, 0.6667, 0.4677], ["N", 0.8333, 1.0, 0.4677], ["N", 0.6667, 0.1667, 0.4677], ["N", 0.8333, 0.5, 0.4677], ["N", 0.0, 0.8333, 0.4677], ["N", 1.0, 0.3333, 0.4677], ["Ga", 0.1667, 0.6667, 0.4265], ["Ga", 0.3333, 1.0, 0.4265], ["Ga", 0.1667, 0.1667, 0.4265], ["Ga", 0.3333, 0.5, 0.4265], ["Ga", 0.5, 0.8333, 0.4265], ["Ga", 0.5, 0.3333, 0.4265], ["Ga", 0.6667, 0.6667, 0.4265], ["Ga", 0.8333, 1.0, 0.4265], ["Ga", 0.6667, 0.1667, 0.4265], ["Ga", 0.8333, 0.5, 0.4265], ["Ga", 0.0, 0.8333, 0.4265], ["Ga", 1.0, 0.3333, 0.4265], ["N", 0.0, 0.5, 0.413], ["N", 0.1667, 0.8333, 0.413], ["N", 0.0, 0.0, 0.413], ["N", 0.1667, 0.3333, 0.413], ["N", 0.3333, 0.6667, 0.413], ["N", 0.3333, 0.1667, 0.413], ["N", 0.5, 0.5, 0.413], ["N", 0.6667, 0.8333, 0.413], ["N", 0.5, 0.0, 0.413], ["N", 0.6667, 0.3333, 0.413], ["N", 0.8333, 0.6667, 0.413], ["N", 0.8333, 0.1667, 0.413], ["Ga", 0.0, 0.5, 0.3718], ["Ga", 0.1667, 0.8333, 0.3718], ["Ga", 0.0, 0.0, 0.3718], ["Ga", 0.1667, 0.3333, 0.3718], ["Ga", 0.3333, 0.6667, 0.3718], ["Ga", 0.3333, 0.1667, 0.3718], ["Ga", 0.5, 0.5, 0.3718], ["Ga", 0.6667, 0.8333, 0.3718], ["Ga", 0.5, 0.0, 0.3718], ["Ga", 0.6667, 0.3333, 0.3718], ["Ga", 0.8333, 0.6667, 0.3718], ["Ga", 0.8333, 0.1667, 0.3718], ["N", 0.1667, 0.6667, 0.3584], ["N", 0.3333, 1.0, 0.3584], ["N", 0.1667, 0.1667, 0.3584], ["N", 0.3333, 0.5, 0.3584], ["N", 0.5, 0.8333, 0.3584], ["N", 0.5, 0.3333, 0.3584], ["N", 0.6667, 0.6667, 0.3584], ["N", 0.8333, 1.0, 0.3584], ["N", 0.6667, 0.1667, 0.3584], ["N", 0.8333, 0.5, 0.3584], ["N", 0.0, 0.8333, 0.3584], ["N", 1.0, 0.3333, 0.3584], ["H", 0.3333, 1.0, 0.3369], ["H", 0.1667, 0.1667, 0.3369], ["H", 0.3333, 0.5, 0.3369], ["H", 0.5, 0.8333, 0.3369], ["H", 0.6667, 0.6667, 0.3369], ["H", 0.6667, 0.1667, 0.3369], ["H", 0.8333, 0.5, 0.3369], ["H", 0.0, 0.8333, 0.3369], ["H", 1.0, 0.3333, 0.3369], ["Ga", 0.9988, 0.4987, 0.0005], ["Ga", 0.1665, 0.8306, 0.9995], ["Ga", 0.0006, 0.9977, 0.0009], ["Ga", 0.1652, 0.3293, 0.9997], ["Ga", 0.3348, 0.6657, 0.9998], ["Ga", 0.3327, 0.1636, 0.0008], ["Ga", 0.5029, 0.4988, 0.0], ["Ga", 0.6717, 0.8337, 0.9994], ["Ga", 0.4969, 0.996, 0.9996], ["Ga", 0.6649, 0.3316, 0.0012], ["Ga", 0.8333, 0.6662, 0.9993], ["Ga", 0.8343, 0.1683, 0.0016], ["N", 0.1677, 0.6643, 0.0132], ["N", 0.3324, 0.9953, 0.0142], ["N", 0.1672, 0.1661, 0.014], ["N", 0.334, 0.4982, 0.012], ["N", 0.5034, 0.8324, 0.0124], ["N", 0.499, 0.3313, 0.014], ["N", 0.6677, 0.667, 0.0136], ["N", 0.8348, 0.0016, 0.0136], ["N", 0.6629, 0.163, 0.0135], ["N", 0.8317, 0.4981, 0.0137], ["N", 0.0003, 0.8294, 0.014], ["N", 0.003, 0.3353, 0.0139], ["Ga", 0.1668, 0.6668, 0.0544], ["Ga", 0.333, 0.9991, 0.0547], ["Ga", 0.1668, 0.1667, 0.0547], ["Ga", 0.3334, 0.4997, 0.054], ["Ga", 0.5009, 0.8337, 0.0541], ["Ga", 0.4997, 0.333, 0.0548], ["Ga", 0.6673, 0.6669, 0.0544], ["Ga", 0.8335, 1.0, 0.0547], ["Ga", 0.6655, 0.1659, 0.0547], ["Ga", 0.8332, 0.5003, 0.0546], ["Ga", 0.0002, 0.8324, 0.0546], ["Ga", 0.001, 0.3342, 0.0548], ["N", 0.0, 0.5, 0.0681], ["N", 0.1667, 0.8333, 0.0681], ["N", 0.0, 0.0, 0.0681], ["N", 0.1667, 0.3333, 0.0681], ["N", 0.3333, 0.6667, 0.0681], ["N", 0.3333, 0.1667, 0.0681], ["N", 0.5, 0.5, 0.0681], ["N", 0.6667, 0.8333, 0.0681], ["N", 0.5, 0.0, 0.0681], ["N", 0.6667, 0.3333, 0.0681], ["N", 0.8333, 0.6667, 0.0681], ["N", 0.8333, 0.1667, 0.0681], ["Ga", 0.0, 0.5, 0.1093], ["Ga", 0.1667, 0.8333, 0.1093], ["Ga", 0.0, 0.0, 0.1093], ["Ga", 0.1667, 0.3333, 0.1093], ["Ga", 0.3333, 0.6667, 0.1093], ["Ga", 0.3333, 0.1667, 0.1093], ["Ga", 0.5, 0.5, 0.1093], ["Ga", 0.6667, 0.8333, 0.1093], ["Ga", 0.5, 0.0, 0.1093], ["Ga", 0.6667, 0.3333, 0.1093], ["Ga", 0.8333, 0.6667, 0.1093], ["Ga", 0.8333, 0.1667, 0.1093], ["N", 0.1667, 0.6667, 0.1228], ["N", 0.3333, 1.0, 0.1228], ["N", 0.1667, 0.1667, 0.1228], ["N", 0.3333, 0.5, 0.1228], ["N", 0.5, 0.8333, 0.1228], ["N", 0.5, 0.3333, 0.1228], ["N", 0.6667, 0.6667, 0.1228], ["N", 0.8333, 1.0, 0.1228], ["N", 0.6667, 0.1667, 0.1228], ["N", 0.8333, 0.5, 0.1228], ["N", 0.0, 0.8333, 0.1228], ["N", 1.0, 0.3333, 0.1228], ["Ga", 0.1667, 0.6667, 0.164], ["Ga", 0.3333, 1.0, 0.164], ["Ga", 0.1667, 0.1667, 0.164], ["Ga", 0.3333, 0.5, 0.164], ["Ga", 0.5, 0.8333, 0.164], ["Ga", 0.5, 0.3333, 0.164], ["Ga", 0.6667, 0.6667, 0.164], ["Ga", 0.8333, 1.0, 0.164], ["Ga", 0.6667, 0.1667, 0.164], ["Ga", 0.8333, 0.5, 0.164], ["Ga", 0.0, 0.8333, 0.164], ["Ga", 1.0, 0.3333, 0.164], ["N", 0.0, 0.5, 0.1774], ["N", 0.1667, 0.8333, 0.1774], ["N", 0.0, 0.0, 0.1774], ["N", 0.1667, 0.3333, 0.1774], ["N", 0.3333, 0.6667, 0.1774], ["N", 0.3333, 0.1667, 0.1774], ["N", 0.5, 0.5, 0.1774], ["N", 0.6667, 0.8333, 0.1774], ["N", 0.5, 0.0, 0.1774], ["N", 0.6667, 0.3333, 0.1774], ["N", 0.8333, 0.6667, 0.1774], ["N", 0.8333, 0.1667, 0.1774], ["Ga", 0.0, 0.5, 0.2186], ["Ga", 0.1667, 0.8333, 0.2186], ["Ga", 0.0, 0.0, 0.2186], ["Ga", 0.1667, 0.3333, 0.2186], ["Ga", 0.3333, 0.6667, 0.2186], ["Ga", 0.3333, 0.1667, 0.2186], ["Ga", 0.5, 0.5, 0.2186], ["Ga", 0.6667, 0.8333, 0.2186], ["Ga", 0.5, 0.0, 0.2186], ["Ga", 0.6667, 0.3333, 0.2186], ["Ga", 0.8333, 0.6667, 0.2186], ["Ga", 0.8333, 0.1667, 0.2186], ["N", 0.1667, 0.6667, 0.2321], ["N", 0.3333, 1.0, 0.2321], ["N", 0.1667, 0.1667, 0.2321], ["N", 0.3333, 0.5, 0.2321], ["N", 0.5, 0.8333, 0.2321], ["N", 0.5, 0.3333, 0.2321], ["N", 0.6667, 0.6667, 0.2321], ["N", 0.8333, 1.0, 0.2321], ["N", 0.6667, 0.1667, 0.2321], ["N", 0.8333, 0.5, 0.2321], ["N", 0.0, 0.8333, 0.2321], ["N", 1.0, 0.3333, 0.2321], ["H", 0.3333, 1.0, 0.2536], ["H", 0.1667, 0.1667, 0.2536], ["H", 0.3333, 0.5, 0.2536], ["H", 0.5, 0.8333, 0.2536], ["H", 0.6667, 0.6667, 0.2536], ["H", 0.6667, 0.1667, 0.2536], ["H", 0.8333, 0.5, 0.2536], ["H", 0.0, 0.8333, 0.2536], ["H", 1.0, 0.3333, 0.2536], ["N", 0.7334, 0.797, 0.681], ["Y", 0.6431, 0.4562, 0.7956], ["N", 0.8538, 0.1791, 0.6282], ["Ta", 0.8883, 0.7978, 0.7125], ["O", 0.7019, 0.107, 0.8632], ["Ta", 0.2961, 0.3415, 0.6514], ["O", 0.6604, 0.1747, 0.9193], ["O", 0.3348, 0.6872, 0.6286], ["N", 0.831, 0.4927, 0.917], ["O", 0.0865, 0.6198, 0.8067], ["O", 0.8278, 0.5989, 0.6942], ["O", 0.1793, 0.3741, 0.6793], ["Y", 0.1968, 0.8194, 0.714], ["O", 0.8484, 0.6279, 0.7892], ["O", 0.0333, 0.9979, 0.63], ["O", 0.4287, 0.653, 0.7372], ["Ta", 0.0999, 0.4664, 0.8138], ["Ta", 0.3537, 0.8133, 0.6562], ["O", 0.9728, 0.3302, 0.9147], ["O", 0.6871, 0.082, 0.8059], ["N", 0.1708, 0.8224, 0.9586], ["O", 0.3421, 0.9812, 0.6792], ["N", 0.3346, 0.1373, 0.9618], ["O", 0.9808, 0.0005, 0.7184], ["O", 0.1717, 0.8424, 0.631], ["O", 0.6738, 0.9466, 0.7259], ["O", 0.7012, 0.3378, 0.8268], ["O", 0.161, 0.679, 0.7542], ["Ta", 0.6121, 0.9219, 0.8811], ["O", 0.1822, 0.1377, 0.9139], ["O", 0.6738, 0.338, 0.6284], ["N", 0.9768, 0.3681, 0.8463], ["O", 0.9602, 0.2346, 0.732], ["O", 0.3434, 0.6912, 0.9606], ["O", 0.1969, 0.3557, 0.8959], ["Ta", 0.7844, 0.2343, 0.8326], ["N", 0.5538, 0.7936, 0.8519], ["O", 0.9165, 0.0593, 0.9233], ["O", 0.2299, 0.2943, 0.7321], ["Y", 0.5323, 0.1831, 0.6531], ["N", 0.0081, 0.7863, 0.7409], ["Ta", 0.8288, 0.8548, 0.9329], ["Y", 0.9742, 0.6291, 0.6554], ["O", 0.4444, 0.8142, 0.7919], ["N", 0.4783, 0.503, 0.6377], ["O", 0.2888, 0.1378, 0.8477], ["O", 0.4617, 0.4965, 0.87], ["Y", 0.3446, 0.2796, 0.8835], ["O", 0.5355, 0.5567, 0.8128], ["Ta", 0.2624, 0.0815, 0.8103], ["Y", 0.1137, 0.4864, 0.8836], ["Ta", 0.8504, 0.2713, 0.7564], ["O", 0.2541, 0.5433, 0.8426], ["O", 0.9768, 0.5031, 0.9614], ["Y", 0.5489, 0.0415, 0.7114], ["O", 0.1509, 0.3122, 0.9608], ["O", 0.1188, 0.8938, 0.7987], ["O", 0.7329, 0.8847, 0.8992], ["Ta", 0.1617, 0.992, 0.9416], ["O", 0.3404, 0.007, 0.9156], ["N", 0.2329, 0.2159, 0.7919], ["N", 0.4718, 0.8059, 0.6849], ["N", 0.8338, 0.6625, 0.9592], ["Ta", 0.3304, 0.6855, 0.7648], ["N", 0.9151, 0.405, 0.6794], ["O", 0.6556, 0.0825, 0.6708], ["N", 0.8135, 0.6675, 0.6313], ["O", 0.5327, 0.4977, 0.9621], ["O", 0.2056, 0.1585, 0.6786], ["Ta", 0.4553, 0.6036, 0.8418], ["O", 0.1823, 0.6973, 0.6773], ["Ta", 0.5935, 0.7749, 0.7114], ["O", 0.0163, 0.4837, 0.628], ["O", 0.8396, 0.2081, 0.9642], ["Ta", 0.1553, 0.985, 0.6552], ["Ta", 0.4829, 0.1512, 0.9368], ["O", 0.476, 0.9864, 0.9596], ["Ta", 0.0776, 0.2303, 0.9264], ["N", 0.4325, 0.1027, 0.7964], ["Ta", 0.8201, 0.3183, 0.937], ["Ta", 0.0039, 0.3302, 0.6529], ["Ta", 0.3249, 0.8094, 0.9366], ["Ta", 0.7704, 0.0261, 0.6539], ["O", 0.6945, 0.6628, 0.9151], ["N", 0.0125, 0.9796, 0.9621], ["N", 0.9369, 0.1444, 0.6759], ["Ta", 0.6694, 0.6911, 0.6462], ["O", 0.998, 0.8278, 0.9176], ["O", 0.455, 0.8507, 0.9054], ["N", 0.1623, 0.327, 0.6269], ["O", 0.608, 0.27, 0.6975], ["O", 0.494, 0.4097, 0.7627], ["O", 0.7148, 0.7158, 0.7323], ["Ta", 0.5275, 0.0185, 0.7808], ["Ta", 0.9799, 0.6513, 0.936], ["O", 0.6595, 0.3251, 0.9612], ["O", 0.3985, 0.9072, 0.7453], ["Ta", 0.3115, 0.3659, 0.7667], ["O", 0.4668, 0.9809, 0.6295], ["N", 0.8589, 0.4326, 0.7425], ["Ta", 0.6614, 0.5095, 0.9353], ["N", 0.249, 0.4992, 0.7833], ["N", 0.0412, 0.8506, 0.6816], ["N", 0.6542, 0.1496, 0.7529], ["O", 0.1598, 0.67, 0.914], ["O", 0.9283, 0.3151, 0.7944], ["Ta", 0.0287, 0.7261, 0.7775], ["O", 0.5132, 0.3218, 0.9158], ["Ta", 0.0694, 0.1853, 0.7062], ["O", 0.3337, 0.1865, 0.6326], ["O", 0.7091, 0.8444, 0.9609], ["N", 0.6822, 0.8541, 0.6283], ["Ta", 0.7918, 0.4193, 0.7045]]}, "definitions": "The barrier for holes is the channel's valence edge less the insulator's, and that for electrons is the insulator's conduction edge less the channel's. By our own rule, the glass's valence edge passes over one filled level for every 20 anions, which in oxides usually puts it 0.2 to 0.7 eV under the highest, and with nitrogen can put it further. Its conduction edge passes over up to as many empty levels that are spread over fewer than ten atoms.", "run_times": ["r²SCAN and HSE06 on the channel's crystal (4 atoms): 11 s on 16 vCPUs (Intel Xeon).", "melt, quench and vibrations of the glass with PET-MAD, 6 runs (105 atoms): 1,091 to 4,644 s each on 4 vCPUs (AMD EPYC, Intel Xeon).", "r²SCAN relaxation of the glass in the DFT code, 6 runs (105 atoms): 288 to 710 s each on 16 vCPUs (Intel Xeon).", "levels of the glass in the DFT code, once with HSE06 and twice with dielectric-dependent PBE0, 6 runs (105 atoms): 411 to 767 s each on 16 vCPUs (Intel Xeon).", "melt and quench of the insulator on the channel with PET-MAD, 10 runs (281 atoms): 722 to 2,167 s each on 16 vCPUs (AMD EPYC, Intel Xeon).", "r²SCAN relaxation of the stack in the DFT code, 10 runs (371 atoms): 371 to 857 s each on 16 vCPUs (Intel Xeon)."]}